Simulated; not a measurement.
{"formula": "ScAl3", "space_group": "P6_3/mmc", "property": "optical response and colour of a metal", "method": {"name": "r²SCAN", "program": "dft", "known_error": "In our tests on 21 metals, its reflectance near 633 nm missed the measured one by 4 percentage points in the median, but by 19 to 28 in copper, TiN and AuAl₂, and in an earlier test by 38 in VN."}, "notes": ["The spectrum is that of independent particles, without local fields or spin–orbit coupling. The free electrons' damping isn't calculated, but taken as 0.1 eV. The transitions between bands are smeared by 0.1 eV, and their lifetimes, which would smooth peaks and dips, are left out.", "A reflectance is a flat surface's at normal incidence, and the colour is that of its mirror reflection in daylight. They and ε are means over polarisations. The film is free-standing and has that mean ε, and the sunlight is AM1.5G. The sphere is far smaller than the wavelength, and a value for a range is a mean over photon energy.", "The lowest plasmon is taken as the first energy at which ε₁ rises through zero with an ε₂ under 2, or under 5 if that zero is sharp. The strongest peak of energy loss can lie far higher. Over 8 eV ε₁ often grazes zero, so the plasmon can be many eV wide, and another zero could have counted. Its energy hasn't been tested against measurement."], "structure": {"cell": {"a": 5.834, "c": 9.281}, "sites": [["Sc", "2a", 0, 0, 0], ["Sc", "2c", "1/3", "2/3", 0.25], ["Al", "6g", 0.5, 0, 0], ["Al", "6h", 0.8242, 0.6484, 0.25]], "relaxed_in": "r²SCAN", "starting_structure": "a calculated one from the Alexandria database"}, "values": {"unscreened_plasma_energy_of_free_electrons_eV": 4.33, "least_unscreened_plasma_energy_over_polarisations_eV": 4.09, "polarisation_of_plasmon_and_onset": "along c", "lowest_plasmon_eV": 15.55, "interband_onset_eV": null, "reflectance_percent": {"450 nm": 59, "550 nm": 61, "633 nm": 59, "650 nm": 58}, "permittivity_at_633_nm": {"ε1": 3.0, "ε2": 30}, "interband_ε2": {"0.5 eV": 62, "0.75 eV": 56, "1 eV": 39, "1.25 eV": 32, "1.5 eV": 28, "2 eV": 30, "3 eV": 21, "5 eV": 12}, "colour_CIELAB": {"L*": 82, "a*": -2, "b*": 1, "C*": 2}, "sunlight_absorbed_by_an_opaque_piece_percent": 38, "daylight_through_a_10_nm_film_percent": 14, "width_of_hyperbolic_range_eV": 0.0, "absorption_of_a_small_sphere_in_water_um2_per_um3": {"400 to 700 nm": 11, "700 to 1350 nm": 4.4}, "mean_interband_ε2_from_800_to_2500_nm": 43}, "ground_state": {"method": "r²SCAN", "program": "dft", "energy_above_hull_meV_per_atom": 14, "magnetic_order": "none"}, "notes_on_the_results": {"notes": ["The free electrons' plasma energy is 4.33 eV (4.1 across c and 4.8 along c). The plasmon is given for light polarised along c, where the crystal conducts best. That polarisation's ε₁ first rises through zero at 1.21 eV, but with an ε₂ of 29 that is too damped to count as a plasmon. The lowest zero that is sharp, or has little loss, is the plasmon at 15.55 eV.", "Up to 8 eV, the mean ε₂ of the transitions between bands has a local peak of 62 at 0.6 eV. For light polarised along c, the ε₂ of the transitions between bands is already over 1 at 0.3 eV, the lowest energy that is looked at, so no onset is given. A clear window, in which it stays under 1 just above the plasmon, is looked for only where the plasmon lies under 5 eV.", "The absorption of a small sphere of it in water has no strong, clear peak between 0.5 and 5 eV, but rises to 41 μm² per μm³ by 5 eV. The sphere's plasmon needs ε₁ near −3.5 and a small ε₂.", "From 0.50 eV to 0.81 eV, ε₁ is negative for one polarisation and positive for another, and that is the widest of several such stretches. But to count as hyperbolic it has to be larger in size than ε₂ in both, and no such range is 0.05 eV wide. Within that stretch it comes nearest at 0.60 eV, where ε is 13 + 68i across c and −57 + 77i along c.", "The remaining notes are on the crystal's structure and ground state.", "The crystal lies 14 meV per atom above another structure of this formula, one from the Materials Project in space group Pm-3m."]}, "run_times": {"this_property": ["r²SCAN single point with independent-particle optics (16 atoms, 320 k-points, 101 empty bands): 22 min on 4 vCPUs (AMD EPYC)."]}}